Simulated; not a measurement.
{"formula": "RhGeTe", "space_group": "Pbca", "property": "electric field gradients and quadrupole couplings", "method": {"name": "r²SCAN", "program": "dft", "known_error": "In our tests on 74 crystals, 83 quadrupole couplings of various elements lay typically 10% from the measured ones, and within 25% four times in five, though small ones can be far off."}, "notes": ["The gradients are for atoms at rest. Vzz is the tensor's principal value of largest size. A coupling is the size of eQVzz/h, for the isotope's tabulated quadrupole moment Q (Stone, IAEA, INDC(NDS)-0833, 2021).", "Spin–orbit coupling is left out, which can move the gradients at and beside Te. In our tests it moved some heavy elements' by next to nothing, and Bi's in Bi₂Se₃ by over half."], "caution": "The crystal's structure or ground state is in some doubt; see the notes after the results.", "structure": {"cell": {"a": 6.39, "b": 6.423, "c": 11.611}, "sites": [["Rh", "8c", 0.0035, 0.1126, 0.1105], ["Ge", "8c", 0.1549, 0.7322, 0.5699], ["Te", "8c", 0.1161, 0.5022, 0.8261]], "relaxed_in": "r²SCAN", "starting_structure": "a calculated one from the Materials Project"}, "values": {"sites": {"Rh": {"Vzz_1e21_V_per_m2": 2.59, "asymmetry": 0.77}, "Ge": {"Vzz_1e21_V_per_m2": -19.7, "asymmetry": 0.13, "Vzz_axis": "at 16° to its shortest bond (to Rh)", "isotope": "73Ge", "quadrupole_coupling_size_MHz": 93.2, "highest_NQR_line_MHz": 15.5}, "Te": {"Vzz_1e21_V_per_m2": 6.6, "asymmetry": 0.78}}}, "ground_state": {"method": "r²SCAN", "program": "dft", "energy_above_hull_meV_per_atom": 0, "magnetic_order": "none"}, "notes_on_the_results": {"notes": ["Among the atoms of Ge, Vzz lies along 4 different directions.", "By Löwdin's projections, Ge's p orbital along the axis of Vzz holds 1.04 electrons, and the two across it 0.76 each on average. These counts move charge from anions to cations, so they compare only between sites with like neighbours, and to about 0.03 electron. In our tests such counts followed large changes of a gradient, but not always those of about 10%.", "The remaining notes are on the crystal's structure and ground state.", "The ground state's band edges weren't searched for again with spin–orbit coupling, so its gap with that may be too wide.", "In r²SCAN, a gap as narrow as this crystal's is often half the real one, or less."]}, "run_times": {"this_property": ["r²SCAN single point with electric field gradients (24 atoms, 90 k-points): 13 s on 16 vCPUs (AMD EPYC).", "r²SCAN single point (24 atoms, 90 k-points): 25 s on 16 vCPUs (AMD EPYC).", "Together these used 10 vCPU-minutes."]}}